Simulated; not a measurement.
{"formula": "Ba3Bi2Se6", "space_group": "C2/m", "property": "relaxed structure and formation energy", "method": {"name": "r²SCAN+rVV10", "program": "dft", "known_error": "On compounds with a large volume per atom in our tests, it missed measured formation enthalpies by 0.06 eV per atom and volumes by 1.7% on average. Its competing phases and elements may have used any of our builds. Put on one zero, their energies agreed within 0.13 meV per atom in nine of ten, but about one magnetic run in fifty ended in another state."}, "notes": ["A learned potential took the relaxation's first steps, and DFT finished it. No distortion of lower symmetry was looked for, except any that an order of spins or orbitals brings, so the crystal may be unstable against one.", "The values with spin–orbit coupling rest on a further run, with no atom moved. All the others leave it out. In our tests on four compounds of Pb, formation energies lay 0.12 eV per atom below measured enthalpies on average without the coupling, and 0.03 below with it.", "The hull is built from a list of measured and predicted phases of these elements, in the same method. Most of those were relaxed by a learned potential and then loosely by DFT, which in a few left the potential's cell as it was.", "Without spin–orbit coupling, which lowers free atoms of Tl, Pb, Bi and Po, the cohesive energy is too high.", "A label such as Ba1 counts that element's sites, in the structure's order.", "The formation energy is relative to bcc Ba, rhombohedral Bi and trigonal Se.", "Our list of phases has no other structure of this formula, so none was compared.", "Its band edges weren't searched for again with spin–orbit coupling, so its gap with that may be too wide. Its two gaps alone don't show whether spin–orbit coupling has inverted the bands.", "Without spin–orbit coupling, the gap in r²SCAN+rVV10 of a compound of Pb, Bi or Po can be far wider than the real one, as it is in PbTe and Bi₂Te₃.", "With spin–orbit coupling a gap in r²SCAN+rVV10 is usually too narrow, unless the bands are inverted, so it needn't be nearer the real one than the gap without."], "values": {"formation_energy_eV_per_atom": -1.483, "energy_above_hull_meV_per_atom": 50, "cohesive_energy_eV_per_atom": 4.03, "band_gap_eV": 0.93, "gap_is_direct": false, "least_direct_gap_eV": 0.99, "density_g_per_cm3": 5.99, "volume_Å3_per_atom": 32.83, "magnetic_order": "none", "formation_energy_with_spin_orbit_eV_per_atom": -1.433, "band_gap_with_spin_orbit_eV": 0.62, "least_direct_gap_with_spin_orbit_eV": 0.68, "dimensions_of_bonding": 3, "is_polar": false, "nearest_neighbours_Å": {"Bi–Se": 2.7, "Ba–Se": 3.1}, "neighbours": {"Ba1 and Ba3": "6 Se at 3.10 to 3.35 Å [BaSe₆ octahedron, angles 81 to 101°]", "Ba2": "7 Se at 3.17 to 3.53 Å", "Bi1 and Bi2": "6 Se at 2.70 to 3.38 Å [BiSe₆ octahedron, uneven bonds, angles 82 to 98°]", "Se1": "4 Ba at 3.16 Å and 2 Bi at 3.32 Å", "Se2": "4 Bi at 3.13 Å and 2 Ba at 3.32 Å", "Se3": "1 Bi at 2.70 Å and 3 Ba (1 at 3.10 and 2 at 3.17 Å)", "Se4": "3 Bi (2 at 2.90 and 1 at 3.38 Å, the nearest two 98° apart) and 2 Ba at 3.30 Å", "Se5": "2 Bi at 3.04 Å and 4 Ba (2 at 3.26, 1 at 3.35 and 1 at 3.53 Å)", "Se6": "1 Bi at 2.70 Å and 4 Ba (2 at 3.23 and 2 at 3.42 Å)", "Se7": "2 Bi at 2.96 Å and 3 Ba (1 at 3.20 and 2 at 3.36 Å)"}, "lowest_mixture_of_other_formulas": [{"formula": "BaBi2Se4", "space_group": "P-6", "share_of_atoms": 0.636, "formation_energy_eV_per_atom": -1.04, "structure_is_by_analogy": true}, {"formula": "BaSe", "space_group": "Fm-3m", "share_of_atoms": 0.364, "formation_energy_eV_per_atom": -2.395, "structure_is_from": "the Materials Project"}], "energy_above_that_mixture_meV_per_atom": 50}, "structure": {"cell": {"a": 14.861, "b": 4.388, "c": 22.179, "beta": 92.66}, "sites": [["Ba", "4i", 0.0943, 0, 0.3674], ["Ba", "4i", 0.1573, 0, 0.7623], ["Ba", "4i", 0.3656, 0, 0.0455], ["Bi", "4i", 0.1001, 0, 0.1372], ["Bi", "4i", 0.3663, 0, 0.4498], ["Se", "2a", 0, 0, 0], ["Se", "2c", 0, 0, 0.5], ["Se", "4i", 0.1896, 0, 0.2462], ["Se", "4i", 0.256, 0, 0.5797], ["Se", "4i", 0.275, 0, 0.9042], ["Se", "4i", 0.4383, 0, 0.34], ["Se", "4i", 0.4789, 0, 0.1719]], "relaxed_in": "r²SCAN+rVV10", "before_relaxation": {"source": "a calculated one from the Open Quantum Materials Database", "space_group": "C2/m", "cell": {"a": 14.927, "b": 4.426, "c": 22.55, "beta": 92.55}, "sites": [["Ba", "4i", 0.0897, 0, 0.3667], ["Ba", "4i", 0.161, 0, 0.7636], ["Ba", "4i", 0.3654, 0, 0.0453], ["Bi", "4i", 0.0974, 0, 0.1364], ["Bi", "4i", 0.3642, 0, 0.4505], ["Se", "2a", 0, 0, 0], ["Se", "2c", 0, 0, 0.5], ["Se", "4i", 0.1856, 0, 0.2457], ["Se", "4i", 0.2598, 0, 0.5775], ["Se", "4i", 0.2774, 0, 0.9045], ["Se", "4i", 0.4342, 0, 0.3395], ["Se", "4i", 0.4753, 0, 0.171]]}}, "notes_on_the_results": {"notes": ["Through its 6 Se, Ba1 shares edges with 3 Ba and 5 Bi, and corners with 5 Ba (Ba–Se–Ba 114 to 180°) and 3 Bi. Through its 7 Se, Ba2 shares faces with 2 Ba, edges with 3 Ba and 3 Bi, and corners with 5 Ba and 4 Bi. Through its 6 Se, Ba3 shares edges with 7 Ba and 5 Bi, and corners with 3 Ba (Ba–Se–Ba 174 to 180°) and 2 Bi. Through its 6 Se, Bi1 shares edges with 8 Ba and 2 Bi, and corners with 5 Ba and 1 Bi (Bi–Se–Bi 180°). Through its 6 Se, Bi2 shares edges with 5 Ba and 5 Bi, and corners with 4 Ba and 2 Bi (Bi–Se–Bi 180°).", "The relaxed crystal is itself among the listed phases, one from OQMD.", "No moments survive from a start with parallel spins.", "The band gap is indirect, from a point near k = (0, 0.17, 0) to the zone-boundary point k = (1, 0, 0). The least direct gap lies at the zone-boundary point k = (1, 0, −0.5). Here k is in the reciprocal axes of the conventional cell."]}, "run_times": {"relaxation_and_ground_state": ["The learned potential PET-MAD, first guess at the structure, which DFT may not use (22 atoms): 19 s on 4 vCPUs (AMD EPYC).", "r²SCAN+rVV10 single point, 2 runs (22 atoms): 22 s (15 k-points, spin-polarised) and 39 s (24 k-points) on 4 vCPUs.", "r²SCAN+rVV10 single point (22 atoms, 54 k-points): 12 s on 16 vCPUs (AMD EPYC).", "r²SCAN+rVV10 relaxation (22 atoms, 40 k-points, 7 steps): 5 s on one H100 GPU.", "r²SCAN+rVV10 single point with band energies, 2 runs (22 atoms, 40 k-points): 84 s (bands at 36 k-points) and 2.6 min (bands at 55 k-points) on 4 vCPUs (Intel Xeon).", "r²SCAN+rVV10+SOC single point with band energies (22 atoms, 24 k-points, bands at 11 k-points): 38 s on 16 vCPUs (AMD EPYC).", "Together these used 35 vCPU-minutes and 5 s of an H100."]}}